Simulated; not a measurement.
{"series": "Exchange of X in Si(OMe)3X with NH3, in the gas", "what_changes": "the ligand X", "about": "These values are gathered from the members' own records, and the series may have further members that aren't given here. A pair of members is compared in the methods that have both. The methods disagree on it if two put it in opposite orders, each by more than any stated margin, and it's otherwise too close to tell if one is within that margin. Signs are counted likewise. A percentage is null where the mean size is within the margin. Agreement between methods doesn't show that they're right.", "quantities": [{"quantity": "the reaction's enthalpy at 298 K, in kJ/mol", "methods_and_checks": ["Single points, in Gaussian bases, on PBE0-D3(BJ) structures, with shared vibrational and spin–orbit terms. CCSD(T) is in a triple-zeta basis, with MP2's correction to quadruple zeta. A member may never have been made. The check that follows covers only the members that are marked as within it. On 30 measured exchange enthalpies (nearly all the mean, per ligand, of replacing all of a centre's halides, methyls or hydrides with HF or water), ωB97M-V is off by a mean of 5 kJ/mol (11%), and passes the marks that were set beforehand."], "members": [{"member": "SiMe(OMe)3 (X = Me)", "note": "It's within the check.", "ωB97M-V": -64.8, "PBE0-D3(BJ)": -61.2, "r²SCAN-D4": -66.1, "ωB97M(2)": -65.3, "CCSD(T)": -66.6}, {"member": "Si(nPr)(OMe)3 (X = nPr, propyl)", "note": "It's within the check.", "ωB97M-V": -65.6, "PBE0-D3(BJ)": -62.4, "r²SCAN-D4": -67.3, "ωB97M(2)": -65.9, "CCSD(T)": -66.9}, {"member": "SiPh(OMe)3 (X = Ph)", "ωB97M-V": -58.6, "PBE0-D3(BJ)": -54.1, "r²SCAN-D4": -58.4, "ωB97M(2)": -56.0, "CCSD(T)": -56.9}, {"member": "Si(OMe)4 (X = OMe, methoxo)", "ωB97M-V": 49.0, "PBE0-D3(BJ)": 45.3, "r²SCAN-D4": 50.4, "ωB97M(2)": 49.6, "CCSD(T)": 51.5}], "agreement": {"margin": 4.0, "all methods": {"on_each_member's_sign": {"agree": 4, "disagree": 0}, "on_each_pair's_order": {"agree": 5, "disagree": 0, "too_close_to_tell": 1}}, "PBE0-D3(BJ) against ωB97M-V": {"on_each_member's_sign": {"agree": 4, "disagree": 0}, "on_each_pair's_order": {"agree": 5, "disagree": 0, "too_close_to_tell": 1}, "mean_difference": 1.9, "mean_absolute_difference_as_percent_of_the_mean_size": 6.3, "mean_absolute_difference_in_changes_between_members_as_percent_of_their_mean_size": 7.1}, "r²SCAN-D4 against ωB97M-V": {"on_each_member's_sign": {"agree": 4, "disagree": 0}, "on_each_pair's_order": {"agree": 5, "disagree": 0, "too_close_to_tell": 1}, "mean_difference": -0.35, "mean_absolute_difference_as_percent_of_the_mean_size": 1.9, "mean_absolute_difference_in_changes_between_members_as_percent_of_their_mean_size": 3.1}, "ωB97M(2) against ωB97M-V": {"on_each_member's_sign": {"agree": 4, "disagree": 0}, "on_each_pair's_order": {"agree": 5, "disagree": 0, "too_close_to_tell": 1}, "mean_difference": 0.6, "mean_absolute_difference_as_percent_of_the_mean_size": 1.7, "mean_absolute_difference_in_changes_between_members_as_percent_of_their_mean_size": 2.9}, "CCSD(T) against ωB97M-V": {"on_each_member's_sign": {"agree": 4, "disagree": 0}, "on_each_pair's_order": {"agree": 5, "disagree": 0, "too_close_to_tell": 1}, "mean_difference": 0.275, "mean_absolute_difference_as_percent_of_the_mean_size": 3.1, "mean_absolute_difference_in_changes_between_members_as_percent_of_their_mean_size": 4.5}}}, {"quantity": "the saddle point's enthalpy over the separate reactants at 298 K, in kJ/mol", "methods_and_checks": ["Single points, in Gaussian bases, on PBE0-D3(BJ) structures, with shared vibrational and spin–orbit terms. CCSD(T) is in a triple-zeta basis, with MP2's correction to quadruple zeta. A member may never have been made. The check that follows covers only the members that are marked as within it. A check on 9 measured activation energies (of β-hydride elimination from alkyls of B, Al and Ga, and of the decay of SiH4, Si2H6 and GeH4) missed its marks, as only 5 gave a saddle in PBE0. With ωB97M-V added for such saddles, 9 of the same cases give one, and ωB97M-V is off by a mean of 10 kJ/mol (6.3%), and most on Si2H6, whose saddle lies under its products. Its changes between like molecules are 83% off, and too few are clear for a verdict. Any complex of the two reactants isn't calculated here. Where a Lewis acid meets a base such as NH3 or H2O, the barrier from their complex can be higher by 100 kJ/mol or more."], "members": [{"member": "SiMe(OMe)3 (X = Me)", "ωB97M-V": 204.7, "PBE0-D3(BJ)": 194.7, "r²SCAN-D4": 191.1, "ωB97M(2)": 211.7, "CCSD(T)": 210.9}, {"member": "Si(nPr)(OMe)3 (X = nPr, propyl)", "ωB97M-V": 205.6, "PBE0-D3(BJ)": 194.0, "r²SCAN-D4": 188.0, "ωB97M(2)": 212.3, "CCSD(T)": 212.1}, {"member": "SiPh(OMe)3 (X = Ph)", "ωB97M-V": 185.0, "PBE0-D3(BJ)": 172.9, "r²SCAN-D4": 167.8, "ωB97M(2)": 189.9, "CCSD(T)": 190.0}, {"member": "Si(OMe)4 (X = OMe, methoxo)", "ωB97M-V": 116.0, "PBE0-D3(BJ)": 105.9, "r²SCAN-D4": 105.5, "ωB97M(2)": 120.0, "CCSD(T)": 122.8}], "agreement": {"margin": 4.0, "all methods": {"on_each_member's_sign": {"agree": 4, "disagree": 0}, "on_each_pair's_order": {"agree": 5, "disagree": 0, "too_close_to_tell": 1}}, "PBE0-D3(BJ) against ωB97M-V": {"on_each_member's_sign": {"agree": 4, "disagree": 0}, "on_each_pair's_order": {"agree": 5, "disagree": 0, "too_close_to_tell": 1}, "mean_difference": -10.9, "mean_absolute_difference_as_percent_of_the_mean_size": 6.2, "mean_absolute_difference_in_changes_between_members_as_percent_of_their_mean_size": 2.7}, "r²SCAN-D4 against ωB97M-V": {"on_each_member's_sign": {"agree": 4, "disagree": 0}, "on_each_pair's_order": {"agree": 5, "disagree": 0, "too_close_to_tell": 1}, "mean_difference": -14.7, "mean_absolute_difference_as_percent_of_the_mean_size": 8.3, "mean_absolute_difference_in_changes_between_members_as_percent_of_their_mean_size": 8.6}, "ωB97M(2) against ωB97M-V": {"on_each_member's_sign": {"agree": 4, "disagree": 0}, "on_each_pair's_order": {"agree": 5, "disagree": 0, "too_close_to_tell": 1}, "mean_difference": 5.65, "mean_absolute_difference_as_percent_of_the_mean_size": 3.2, "mean_absolute_difference_in_changes_between_members_as_percent_of_their_mean_size": 3.7}, "CCSD(T) against ωB97M-V": {"on_each_member's_sign": {"agree": 4, "disagree": 0}, "on_each_pair's_order": {"agree": 5, "disagree": 0, "too_close_to_tell": 1}, "mean_difference": 6.13, "mean_absolute_difference_as_percent_of_the_mean_size": 3.4, "mean_absolute_difference_in_changes_between_members_as_percent_of_their_mean_size": 2.0}}}]}